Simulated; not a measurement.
{"formula": "Ni4Pt5Zn", "space_group": "P4/mmm", "property": "relaxed structure and formation energy", "method": {"name": "r²SCAN", "program": "our DFT code", "known_error": "On magnetic metals in our tests, it missed measured formation enthalpies by 0.08 eV per atom and volumes by 2% on average. Its competing phases and elements may have used any of our builds. Put on one zero, their energies agreed within 0.13 meV per atom in nine of ten, but about one magnetic run in fifty ended in another state."}, "notes": ["A learned potential took the relaxation's first steps, and DFT finished it. No distortion of lower symmetry was looked for, except any that an order of spins or orbitals brings, so the crystal may be unstable against one.", "The values with spin–orbit coupling rest on a further run, with no atom moved and the spins started along c. All the others leave it out. In our tests on six compounds, our DFT code and VASP differed by 0.01 eV per atom on average in the coupling's effect on the formation energy.", "The hull is built from a list of measured and predicted phases of these elements, in the same method. Most of those were relaxed by a learned potential and then loosely by DFT, which in a few left the potential's cell as it was.", "In our tests the cohesive energies of 22 transition metals missed by 0.4 eV per atom on average, and a compound carries its elements' errors in proportion.", "The states at the Fermi level are averaged over about 0.1 eV.", "A label such as Ni1 counts that element's sites, in the structure's order.", "The formation energy is relative to ferromagnetic fcc Ni, fcc Pt and hcp Zn.", "Our list of phases has no other structure of this formula, so none was compared.", "r²SCAN can give a metal moments that are too large, or that the real one lacks, and can choose the wrong order."], "caution": "Some of these results are doubtful; see the notes after them.", "structure": {"cell": {"a": 2.737, "c": 17.804}, "sites": [["Ni", "2g", 0, 0, 0.099], ["Ni", "2g", 0, 0, 0.2971], ["Pt", "1c", 0.5, 0.5, 0], ["Pt", "2h", 0.5, 0.5, 0.1983], ["Pt", "2h", 0.5, 0.5, 0.3962], ["Zn", "1b", 0, 0, 0.5]], "relaxed_in": "r²SCAN", "before_relaxation": {"source": "a calculated one from the Alexandria database", "space_group": "P4/mmm", "cell": {"a": 2.741, "c": 18.239}, "sites": [["Ni", "2g", 0, 0, 0.0993], ["Ni", "2g", 0, 0, 0.2967], ["Pt", "1c", 0.5, 0.5, 0], ["Pt", "2h", 0.5, 0.5, 0.1982], ["Pt", "2h", 0.5, 0.5, 0.3963], ["Zn", "1b", 0, 0, 0.5]]}}, "values": {"formation_energy_eV_per_atom": -0.219, "energy_above_hull_meV_per_atom": 13, "cohesive_energy_eV_per_atom": 5.07, "band_gap_eV": 0.0, "states_at_fermi_level_per_eV_per_atom": 0.81, "unenhanced_sommerfeld_coefficient_mJ_per_K2_per_mol_of_atoms": 1.91, "density_g_per_cm3": 15.88, "volume_Å3_per_atom": 13.34, "magnetic_order": "ferromagnetic", "kind_of_order_is_decided_in_this_method": false, "net_moment_μB_per_formula_unit": 5.19, "formation_energy_with_spin_orbit_eV_per_atom": -0.205, "band_gap_with_spin_orbit_eV": 0.0, "states_at_fermi_level_with_spin_orbit_per_eV_per_atom": 0.85, "dimensions_of_bonding": 3, "is_polar": false, "nearest_neighbours_Å": {"Ni–Pt": 2.62, "Pt–Zn": 2.68}, "neighbours": {"Ni1": "8 Pt at 2.62 Å and 4 Ni at 2.74 Å [cuboctahedron]", "Ni2": "8 Pt at 2.62 Å and 4 Ni at 2.74 Å [cuboctahedron]", "Pt1": "8 Ni at 2.62 Å and 4 Pt at 2.74 Å [cuboctahedron]", "Pt2": "8 Ni at 2.62 Å and 4 Pt at 2.74 Å [cuboctahedron]", "Pt3": "4 Ni at 2.62 Å, 4 Zn at 2.68 Å and 4 Pt at 2.74 Å [cuboctahedron]", "Zn": "8 Pt at 2.68 Å and 4 Zn at 2.74 Å [cuboctahedron]"}, "shortest_distances_of_other_pairs_Å": {"Ni–Zn": 3.61}, "lowest_mixture_of_other_formulas": [{"formula": "NiPt", "space_group": "P4/mmm", "share_of_atoms": 0.8, "formation_energy_eV_per_atom": -0.132, "structure_is_from": "the Materials Project"}, {"formula": "PtZn", "space_group": "P4/mmm", "share_of_atoms": 0.2, "formation_energy_eV_per_atom": -0.632, "structure_is_from": "the Materials Project"}], "energy_above_that_mixture_meV_per_atom": 13}, "notes_on_the_results": {"notes": ["The relaxed crystal is itself among the listed phases, one from Alexandria.", "The magnetic order is undecided, since the lowest states are too close to rank with confidence."]}, "run_times": {"relaxation_and_ground_state": ["The learned potential PET-OMat, first guess at the structure, which DFT may not use (10 atoms): 9 s on 4 vCPUs (AMD EPYC).", "Our DFT code, r²SCAN single point, 15 runs (10 atoms): from 15 s (72 k-points, spin-polarised) to 46 s (676 k-points, spin-polarised) on 4 vCPUs (AMD EPYC), summing to 6.3 min.", "Our DFT code, r²SCAN single point, 33 runs (spin-polarised): from 10 s (20 atoms, 196 k-points, light settings) to 93 s (20 atoms, 200 k-points, light settings) on 16 vCPUs (AMD EPYC), summing to 21 min.", "Our DFT code, r²SCAN relaxation (10 atoms, 288 k-points, spin-polarised, 5 steps): 17 s on 16 vCPUs (AMD EPYC).", "Our DFT code, r²SCAN single point with band energies (10 atoms, 676 k-points, bands at 198 k-points, spin-polarised): 27 s on 16 vCPUs (AMD EPYC).", "Our DFT code, r²SCAN single point with density of states (10 atoms, 162 k-points, 1,296-point k-mesh for the density of states, spin-polarised): 15 s on 16 vCPUs (AMD EPYC).", "Our DFT code, r²SCAN+SOC single point with density of states (10 atoms, 162 k-points, 1,296-point k-mesh for the density of states): 42 s on 16 vCPUs (AMD EPYC).", "Together these used 6.5 vCPU-hours."]}}